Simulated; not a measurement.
{"formula": "KLi4AlO4", "space_group": "P2_1/c", "property": "Bader charges", "method": {"name": "r²SCAN, with Bader's analysis of the density", "program": "our DFT code", "known_error": "In our tests on over 100 crystals, our DFT code's and VASP's mean charges of an element differed by 0.01 e in the median, and by about 0.3 e at most, in perchlorates, where our DFT code's match a calculation with all the electrons."}, "notes": ["A Bader charge is not an oxidation state: in a salt it's usually smaller, and in an alloy it also counts how the atoms share the space.", "Our own script averages the atoms' charges, and gives any maximum of the density on a bond between two like atoms of a non-metal or metalloid to those atoms.", "The remaining notes are on the crystal's structure and ground state.", "The gap in r²SCAN is typically 20 to 30% too narrow, by our tests."], "values": {"mean_charges_e": {"K": 0.82, "Li": 0.88, "Al": 2.53, "O": -1.72}, "mean_basin_volumes_Å3": {"K": 19.3, "Li": 3.0, "Al": 3.5, "O": 18.6}}, "structure": {"cell": {"a": 5.514, "b": 15.331, "c": 10.985, "beta": 109.67}, "sites": [["K", "4e", 0.0489, 0.073, 0.1673], ["K", "4e", 0.4062, 0.7026, 0.2733], ["Li", "4e", 0.0607, 0.5772, 0.0427], ["Li", "4e", 0.0884, 0.6231, 0.7712], ["Li", "4e", 0.1073, 0.7389, 0.4777], ["Li", "4e", 0.2144, 0.1613, 0.6261], ["Li", "4e", 0.3113, 0.5205, 0.9232], ["Li", "4e", 0.328, 0.6205, 0.6276], ["Li", "4e", 0.3587, 0.0661, 0.9772], ["Li", "4e", 0.4718, 0.1535, 0.4924], ["Al", "4e", 0.1899, 0.2268, 0.8799], ["Al", "4e", 0.3841, 0.0165, 0.7033], ["O", "4e", 0.038, 0.1341, 0.9211], ["O", "4e", 0.0485, 0.0366, 0.6394], ["O", "4e", 0.0661, 0.2371, 0.7091], ["O", "4e", 0.0982, 0.1814, 0.4497], ["O", "4e", 0.4414, 0.5639, 0.1017], ["O", "4e", 0.4498, 0.6099, 0.8251], ["O", "4e", 0.4706, 0.7157, 0.5515], ["O", "4e", 0.4981, 0.0031, 0.1314]], "relaxed_in": "r²SCAN", "starting_structure": "a calculated one from the Materials Project"}, "ground_state": {"method": "r²SCAN", "program": "our DFT code", "energy_above_hull_meV_per_atom": 3, "magnetic_order": "none"}, "run_times": {"this_property": ["Our DFT code, r²SCAN single point with Bader charges (80 atoms, 48 k-points): 39 s on 16 vCPUs (AMD EPYC)."]}}